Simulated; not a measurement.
{"formula": "CeFe4B4", "space_group": "P4_2/n", "property": "relaxed structure and formation energy", "method": {"name": "r²SCAN", "program": "dft", "known_error": "On magnetic metals in our tests, it missed measured formation enthalpies by 0.08 eV per atom and volumes by 2% on average."}, "notes": ["A learned potential took the relaxation's first steps, and DFT finished it. No distortion of lower symmetry was looked for, except any that an order of spins or orbitals brings, so the crystal may be unstable against one.", "The hull is built from a list of measured and predicted phases of these elements, in the same method. Most of those were relaxed by a learned potential and then loosely by DFT, which in a few left the potential's cell as it was.", "In our tests the cohesive energies of 22 transition metals missed by 0.4 eV per atom on average, and a compound carries its elements' errors in proportion.", "The states at the Fermi level are averaged over about 0.1 eV.", "r²SCAN leaves the 4f electron of trivalent Ce at the Fermi level, which can make an insulator a metal. A partly filled 4f shell has several states in r²SCAN, and a calculation can end in one that is up to 0.1 eV per atom above the lowest. r²SCAN puts the magnetic metals Cr, Fe and Co too low in energy beside many of their compounds, so one that has been made can seem unstable, most of all where that element is among its competing phases. In our tests, the formation energies of CoSb, Co₂P, Zr₂Co, HfCo₂, FeGe, FeSi and Cr₃Si lay about 0.1 to 0.2 eV per atom above measured ones, but those of Pt's alloys with Cr or Fe (CrPt₃, FePt, FePt₃ and Fe₃Pt) lay about as far below.", "r²SCAN can give a metal moments that are too large, or that the real one lacks, and can choose the wrong order.", "The moment on Ce is the spin alone, without the orbital moment, which opposes the spin and is usually larger."], "values": {"formation_energy_eV_per_atom": -0.312, "energy_above_hull_meV_per_atom": 58, "cohesive_energy_eV_per_atom": 5.58, "band_gap_eV": 0.0, "states_at_fermi_level_per_eV_per_atom": 0.88, "unenhanced_sommerfeld_coefficient_mJ_per_K2_per_mol_of_atoms": 2.07, "density_g_per_cm3": 7.1, "volume_Å3_per_atom": 10.57, "magnetic_order": "antiferromagnetic", "kind_of_order_is_decided_in_this_method": true, "net_moment_μB_per_formula_unit": 0.0, "dimensions_of_bonding": 3, "is_polar": false, "nearest_neighbours_Å": {"B–B": 1.76, "Fe–B": 2.02, "Ce–B": 2.77}, "neighbours": {"Ce": "12 B (4 at 2.77, 4 at 2.84 and 4 at 3.35 Å), 8 Fe (4 at 2.89 and 4 at 3.10 Å) and 2 Ce at 3.84 Å [4 more Fe at 3.58 Å]", "Fe": "5 B (4 at 2.02 to 2.08 and 1 at 2.37 Å), 6 Fe (1 at 2.48, 4 at 2.60 and 1 at 2.73 Å) and 2 Ce at 2.89 and 3.10 Å", "B": "1 B at 1.76 Å, 5 Fe (4 at 2.02 to 2.08 and 1 at 2.37 Å) and 3 Ce (1 at 2.77, 1 at 2.84 and 1 at 3.35 Å)"}, "lowest_mixture_of_other_formulas": [{"formula": "CeB4", "space_group": "P4/mbm", "share_of_atoms": 0.556, "formation_energy_eV_per_atom": -0.666, "structure_is_from": "the Materials Project"}, {"formula": "Fe", "share_of_atoms": 0.444}], "energy_above_that_mixture_meV_per_atom": 58}, "structure": {"origin_choice": 2, "cell": {"a": 7.041, "c": 3.839}, "sites": [["Ce", "2a", 0.25, 0.25, 0.25], ["Fe", "8g", 0.1176, 0.6334, 0.1423], ["B", "8g", 0.0492, 0.916, 0.1429]], "relaxed_in": "r²SCAN", "before_relaxation": {"source": "a calculated one from the Materials Project", "space_group": "P4_2/n", "origin_choice": 2, "cell": {"a": 6.959, "c": 3.781}, "sites": [["Ce", "2a", 0.25, 0.25, 0.25], ["Fe", "8g", 0.1198, 0.6351, 0.1468], ["B", "8g", 0.0471, 0.9137, 0.1468]]}}, "notes_on_the_results": {"notes": ["The formation energy is relative to fcc Ce, ferromagnetic bcc Fe and α-rhombohedral B.", "Another structure of this formula, one built by analogy with a form of CeCo₄B₄, in space group P4_2/nmc, lies 47 meV per atom above the crystal.", "The relaxed crystal is itself among the listed phases, one from the Materials Project, and the Materials Project or the COD lists a sample in its space group."]}, "run_times": {"relaxation_and_ground_state": ["r²SCAN single point, 8 runs (18 atoms): from 19 s (90 k-points, light settings) to 6.0 min (90 k-points, spin-polarised, light settings) on 4 vCPUs (AMD EPYC), summing to 15 min.", "r²SCAN single point, 44 runs (spin-polarised): from 15 s (36 atoms, 45 k-points, light settings) to 5.5 min (18 atoms, 224 k-points, light settings) on 16 vCPUs (AMD EPYC), summing to 82 min.", "r²SCAN relaxation, 8 runs: from 31 s (18 atoms, 90 k-points, 7 steps) to 7.4 min (18 atoms, 180 k-points, spin-polarised, 16 steps) on 16 vCPUs (AMD EPYC), summing to 35 min.", "r²SCAN single point with band energies (36 atoms, 256 k-points, bands at 107 k-points, spin-polarised): 2.4 min on 16 vCPUs (AMD EPYC).", "Together these used 33 vCPU-hours."]}}